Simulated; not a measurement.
{"formula": "ZnTe", "space_group": "F-43m", "property": "core-level shift in X-ray photoemission", "of": {"line": "Zn 2p", "reference": "zinc, in space group 194"}, "method": {"name": "r²SCAN without spin–orbit coupling, with a core electron taken out of one atom in a supercell of 32 atoms, and the valence electrons relaxed (ΔSCF). Our own script subtracts the reference crystal's result", "program": "VASP 6.6.1, with our DFT code and pydefect 0.10.1 for a charged supercell's images", "known_error": "In our tests on 31 lines of mostly covalent crystals with a gap and no oxygen or halogen, it missed the measured shifts by 0.3 eV on average, usually too high, and by about 0.9 in diamond, AlN and ZnS, while in ionic oxides most shifts were about 1 eV too high."}, "notes": ["The hole leaves the supercell charged. The screening part includes a correction of +0.28 eV for its periodic images, with the electrons' permittivity of 7.8 that our DFT code gives in r²SCAN.", "Counted from the valence band's top, as the known error's measurements of such crystals are too, a shift tells as much of that top as of the atom's charge. Counted from the Fermi level, as most spectra are, the line would lie higher by up to that top's real distance from the conduction band. The top is r²SCAN's, whose error differs between kinds of state, so a small shift between two crystals with unlike tops may be the functional's.", "If the valence band's top is mainly of the p states of Te, spin–orbit coupling would raise it, and the shift with it, by tenths of an eV.", "A positive shift is a higher binding energy than the reference's. The initial-state part is from the level's depth in the ground state, and the screening part is positive where the hole is screened less well than in the reference. Satellites, vibrations and surfaces are left out.", "The level's depth is from the crystal's own cell, and the screening part from two runs of the supercell with the same settings, with the hole and without. There the hole's atom is a species of its own, and the others may have softer PAW files.", "The reference was calculated at its measured structure.", "The remaining notes are on the crystal's structure and ground state.", "The gap in r²SCAN+rVV10 is typically 20 to 30% too narrow, by our tests.", "With spin–orbit coupling a gap in r²SCAN+rVV10 is usually too narrow, so it needn't be nearer the real one than the gap without."], "structure": {"cell": {"a": 6.082}, "sites": [["Zn", "4a", 0, 0, 0], ["Te", "4c", 0.25, 0.25, 0.25]], "relaxed_in": "r²SCAN+rVV10", "starting_structure": "a measured one from the Crystallography Open Database"}, "values": {"binding_energy_from_the_valence_band_top_eV": 1021.61, "binding_energy_shift_eV": -0.19, "initial_state_part_eV": -1.06, "screening_part_eV": 0.88, "counted_from": "the valence band's top", "reference_counted_from": "the Fermi level"}, "ground_state": {"method": "r²SCAN+rVV10", "program": "our DFT code", "energy_above_hull_meV_per_atom": 0, "magnetic_order": "none"}, "run_times": {"this_property": ["Our DFT code, r²SCAN DFPT permittivity and Born charges with their ground state (2 atoms, 7×7×7 k-mesh, 7×7×7 k-mesh for the density and further k-points of its own for the field's response): 8 s on 4 vCPUs (AMD EPYC).", "pydefect, image-charge correction: 1 s on 4 vCPUs (AMD EPYC).", "Its runs, timed or not, include those on its reference."]}}